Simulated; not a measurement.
{"formula": "Sr2MgAg2", "space_group": "C2/c", "property": "electric field gradients and quadrupole couplings", "method": {"name": "r²SCAN", "program": "dft", "known_error": "In our tests on 74 crystals, 83 quadrupole couplings of various elements lay typically 10% from the measured ones, and within 25% four times in five, though small ones can be far off."}, "notes": ["The gradients are for atoms at rest. Vzz is the tensor's principal value of largest size. A coupling is the size of eQVzz/h, for the isotope's tabulated quadrupole moment Q (Stone, IAEA, INDC(NDS)-0833, 2021)."], "caution": "Some of these results are doubtful; see the notes after them.", "structure": {"cell": {"a": 11.224, "b": 6.306, "c": 8.569, "beta": 103.95}, "sites": [["Sr", "8f", 0.1479, 0.1397, 0.1467], ["Mg", "4e", 0, 0.6268, 0.25], ["Ag", "8f", 0.1375, 0.3589, 0.5028]], "relaxed_in": "r²SCAN", "starting_structure": "a calculated one, made by putting other elements into a structure from the Materials Project or the Crystallography Open Database and relaxing it with the learned potential PET-OMat"}, "values": {"sites": {"Sr": {"Vzz_1e21_V_per_m2": -2.34, "asymmetry": 0.94, "isotope": "87Sr", "quadrupole_coupling_size_MHz": 17.3, "highest_NQR_line_MHz": 2.66}, "Mg": {"Vzz_1e21_V_per_m2": -0.63, "asymmetry": 0.54, "Vzz_axis": "at 90° to its shortest bond (to Ag)", "isotope": "25Mg", "quadrupole_coupling_size_MHz": 3.01, "highest_NQR_line_MHz": 0.859}, "Ag": {"Vzz_1e21_V_per_m2": 6.53, "asymmetry": 0.68}}}, "ground_state": {"method": "r²SCAN", "program": "dft", "energy_above_hull_meV_per_atom": 10, "magnetic_order": "none"}, "notes_on_the_results": {"notes": ["At Sr and Ag, a coarser mesh of k-points may change the gradient by up to a quarter, or by 0.04 × 10²¹ V/m² where it is small.", "Where the asymmetry is near 1, Vzz's sign and axis say little."]}, "run_times": {"this_property": ["r²SCAN single point with electric field gradients, 2 runs (10 atoms): 18 s (700 k-points) and 33 s (1,521 k-points) on 16 vCPUs (AMD EPYC)."]}}